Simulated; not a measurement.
{"formula": "Zr3Nb2Ir3", "space_group": "P6_3/mcm", "property": "Mössbauer parameters", "of": {"nucleus": "193Ir"}, "method": {"name": "r²SCAN", "program": "dft", "known_error": "These runs use's own PAW data, which differ from the ground state's."}, "notes": ["Spin–orbit coupling is left out, which can move the gradients at and beside Ir. In our tests it moved some heavy elements' by next to nothing, and Bi's in Bi₂Se₃ by over half.", "Where the asymmetry is near 1, the signs and Vzz's axis say little."], "values": {"sites": {"Ir": {"isomer_shift_mm_per_s": 2.01, "quadrupole_splitting_mm_per_s": -0.53, "Vzz_1e21_V_per_m2": -3.04, "asymmetry": 0.88, "Vzz_axis": "at right angles to c"}}}, "structure": {"cell": {"a": 8.037, "c": 5.272}, "sites": [["Zr", "6g", 0.2465, 0, 0.25], ["Nb", "4d", "1/3", "2/3", 0], ["Ir", "6g", 0.5952, 0, 0.25]], "relaxed_in": "r²SCAN", "starting_structure": "a guess, made by putting other elements into another crystal's structure, and relaxing or resizing it with learned potentials"}, "ground_state": {"method": "r²SCAN", "program": "dft", "energy_above_hull_meV_per_atom": 0, "magnetic_order": "none"}, "notes_on_the_results": {"notes": ["The parameters are for atoms at rest. Velocities are for the γ ray of 73 keV. The splitting has the sign of eQVzz, for the ground level's tabulated quadrupole moment Q of +751 mb (Stone, IAEA, INDC(NDS)-0833, 2021).", "At Ir, a coarser mesh of k-points changes the quadrupole splitting by 0.03 mm/s.", "By Löwdin's projections in the DFT code, Ir's d orbitals hold 7.91 electrons, and dxy + dx²−y² − (dxz + dyz)/2 − dz² is +0.04, with z along the axis of Vzz. These counts move charge from anions to cations, so they compare only between sites with like neighbours, and to about 0.03 electron. A positive imbalance makes Vzz more positive, but uneven p orbitals, which aren't counted, often outweigh it.", "The isomer shift is against Ir metal, from the density at the nucleus by a straight line that is fitted to the measured shifts of 7 sites. So few sites make the known error itself unsure, and five of them are complex ions, which we calculated in salts of our own choice."]}, "run_times": {"this_property": ["r²SCAN single point with electric field gradients (16 atoms, 768 k-points): 2.3 min on 4 vCPUs (Intel Xeon).", "r²SCAN single point with electric field gradients on a coarser k-mesh as a check (16 atoms, 360 k-points): 46 s on 4 vCPUs (Intel Xeon).", "r²SCAN single point (16 atoms, 360 k-points): 91 s on 4 vCPUs (Intel Xeon).", "Together these used 18 vCPU-minutes."]}}